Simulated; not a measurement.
{"formula": "Ba3Au2", "space_group": "R-3c", "property": "Mössbauer parameters", "of": {"nucleus": "197Au"}, "method": {"name": "r²SCAN", "program": "dft", "known_error": "Those of linear gold(I) were 11 to 38% too small, and those of square-planar gold(III) up to 1.9 mm/s off, most of all where the measured one is near zero."}, "notes": ["Spin–orbit coupling is left out, which can move the gradients at and beside Au. In our tests it moved some heavy elements' by next to nothing, and Bi's in Bi₂Se₃ by over half.", "The line was fitted to shifts from −1.47 to +2.45 mm/s, so one outside that range may be further off."], "caution": "The crystal's structure or ground state is in some doubt; see the notes after the results.", "structure": {"cell": {"a": 8.177, "c": 22.913}, "sites": [["Ba", "18e", 0.3217, 0, 0.25], ["Au", "12c", 0, 0, 0.1618]], "relaxed_in": "r²SCAN", "starting_structure": "a calculated one from the Alexandria database"}, "values": {"sites": {"Au": {"isomer_shift_mm_per_s": null, "quadrupole_splitting_mm_per_s": 0.12, "Vzz_1e21_V_per_m2": 1.11, "asymmetry": 0, "Vzz_axis": "along c"}}}, "ground_state": {"method": "r²SCAN", "program": "dft", "energy_above_hull_meV_per_atom": 8, "magnetic_order": "none"}, "notes_on_the_results": {"notes": ["The parameters are for atoms at rest. Velocities are for the γ ray of 77.3 keV. The splitting has the sign of eQVzz, for the ground level's tabulated quadrupole moment Q of +547 mb (Stone, IAEA, INDC(NDS)-0833, 2021).", "At Au the isomer shift comes out as +8.61 mm/s.", "At Au, a coarser mesh of k-points changes the quadrupole splitting by 0.01 mm/s.", "By Löwdin's projections in the DFT code, Au's d orbitals hold 9.71 electrons, and dxy + dx²−y² − (dxz + dyz)/2 − dz² is 0.00, with z along the axis of Vzz. These counts move charge from anions to cations, so they compare only between sites with like neighbours, and to about 0.03 electron. A positive imbalance makes Vzz more positive, but uneven p orbitals, which aren't counted, often outweigh it.", "The isomer shift is against a source in Pt, from the density at the nucleus by a straight line that is fitted to the measured shifts of 12 sites. It misses those by nearly a fifth of their range, so the shift isn't given as a value.", "The remaining notes are on the crystal's structure and ground state.", "The crystal lies 8 meV per atom above another structure of this formula, one from the Materials Project in space group R-3."]}, "run_times": {"this_property": ["r²SCAN single point with electric field gradients (10 atoms, 1,024 k-points): 4.5 min on 4 vCPUs (Intel Xeon).", "r²SCAN single point with electric field gradients on a coarser k-mesh as a check (10 atoms, 448 k-points): 1.8 min on 4 vCPUs (Intel Xeon).", "r²SCAN single point (10 atoms, 6×6×6 k-mesh): 32 s on 4 vCPUs (AMD EPYC).", "Together these used 27 vCPU-minutes."]}}